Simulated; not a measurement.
{"formula": "Cd4TeSe3", "space_group": "Pmm2", "property": "point defect", "of": {"defect": "Se on Cd's site", "site": ["Cd", "1a", 0, 0, 0]}, "method": {"name": "r²SCAN+rVV10 supercell at one k-point, searched from several starting structures in PBEsol, corrected for its size, and set against HSE06's band edges", "program": "VASP 6.6.1, with our DFT code for the band edges and the permittivity, and pydefect 0.10.1 for the correction", "known_error": "This sort of defect wasn't checked systematically, but donors' levels deeper than 0.1 eV were 0.4 eV from measured ones on average, and anion vacancies' 0.6 eV; formation energies were 0.5 eV off for Schottky and Frenkel pairs, nearly all in halides, and a like calculation of neutral oxygen vacancies was 0.8 eV off."}, "notes": ["Charges from +4 to −2 were calculated, in a supercell of 48 atoms whose images lie 10.7 Å apart. There, at one mean-value k-point, away from Γ, VASP relaxed 31 defect structures with PBEsol, and then, with r²SCAN+rVV10, the best at each charge that the defect held. A relaxation stops, often at its first step in the second functional, once it is predicted to gain under 4 meV more in the first or 8 meV in the second, and that gain is counted. One that runs out of steps may have up to 50 meV left. The size correction (after Kumagai and Oba) uses a static permittivity of 10.1 to 10.2 by axis. Of three sites it is on the one that is lowest at a charge of +4, by 0.30 and 0.49 eV in PBEsol. Its other charges were started only there, and on another site its levels may differ.", "The remaining notes are on the crystal's structure and ground state.", "Without spin–orbit coupling, a narrow gap in r²SCAN+rVV10 of a compound of Sb, Te, Hg or Tl can be too wide as well as too narrow.", "With spin–orbit coupling a gap in r²SCAN+rVV10 is usually too narrow, so it needn't be nearer the real one than the gap without."], "caution": "Some of these results are doubtful; see the notes after them.", "values": {"host_band_gap_eV": 1.28, "stable_charges": [2, 1, 0], "transition_levels": [{"charges": "+2/+1", "above_valence_band_eV": 0.03, "below_conduction_band_eV": 1.26}, {"charges": "+1/0", "above_valence_band_eV": 0.27, "below_conduction_band_eV": 1.02}], "formation_energy_with_fermi_level_at_valence_band_top_eV": {"+2": 1.68, "+1": 1.71, "0": 1.97, "-1": 3.41, "-2": 4.74}, "formation_energy_with_fermi_level_in_mid_gap_eV": 1.97, "growth_for_these_energies": {"favours_the_defect": "most", "chemical_potentials_from_elements_at_0_K_eV": {"Se": -0.42, "Cd": -1.03}, "in_equilibrium_with": ["the phases into which the crystal would decompose, in its place", "elemental Te", "solid CdSe from the Materials Project", "solid CdTe from the Materials Project"]}, "opposite_growth": {"chemical_potentials_from_elements_at_0_K_eV": {"Se": -1.45, "Cd": 0.0}, "in_equilibrium_with": ["the phases into which the crystal would decompose, in its place", "elemental Cd", "solid CdSe from the Materials Project"], "adds_to_formation_energy_eV": 2.07}, "unpaired_electrons": {"+2": 0, "+1": 1, "0": 0}, "capture_of_a_carrier": {"charge_before": 1, "captures": "electron", "zero_phonon_line_eV": 1.02, "relaxation_energy_eV": 0.55, "mean_phonon_energy_meV": 16, "huang_rhys_factor": null, "classical_barrier_to_nonradiative_capture_eV": 0.1, "emission_peak_if_radiative_eV": 0.46, "emission_width_at_300_K_eV": 0.4}}, "structure": {"cell": {"a": 4.391, "b": 8.786, "c": 6.187}, "sites": [["Cd", "1a", 0, 0, 0], ["Cd", "1b", 0, 0.5, 0.038], ["Cd", "2h", 0.5, 0.2616, 0.5377], ["Te", "1c", 0.5, 0, 0.2792], ["Se", "1d", 0.5, 0.5, 0.278], ["Se", "2g", 0, 0.2585, 0.7789]], "relaxed_in": "r²SCAN+rVV10", "starting_structure": "a calculated one from the Materials Project"}, "ground_state": {"method": "r²SCAN+rVV10", "program": "our DFT code", "energy_above_hull_meV_per_atom": 8, "magnetic_order": "none"}, "notes_on_the_results": {"notes": ["Aligned by the mean electrostatic potential, HSE06's valence-band top lies 0.23 eV below r²SCAN+rVV10's, and its conduction-band bottom 0.23 eV above r²SCAN+rVV10's, whose gap is 0.82 eV with the supercell's settings. These values leave out spin–orbit coupling, which narrows the ground state's gap by 0.12 eV. Unless it is said below, a deep level stays put while those edges move, so its depth changes by that edge's shift.", "No negative state was found to be stable in the gap (though the crossing (0/−1) lies only 0.16 eV inside the conduction band).", "At a charge of +2, it has 2 Se at 2.68 Å and 2 Te at 2.72 Å, where Cd had 2 Se at 2.65 Å and 2 Te at 2.79 Å. At a charge of +1, with one unpaired electron and 65% of the atoms' spin on two Se, it has 2 Te at 2.68 Å and 2 Se at 2.71 to 3.17 Å, where Cd had 2 Se at 2.65 Å and 2 Te at 2.79 Å, and lies 0.5 Å off the site. At a charge of 0, it has 2 Te at 2.68 Å and 1 Se at 2.73 Å, where Cd had 2 Se at 2.65 Å and 2 Te at 2.79 Å (of which 1 Se is now 3.57 Å away), and lies 1.1 Å off the site.", "At a charge of −2 it or the atoms near it can rearrange, but the best such structure that was found misses being stable by 0.20 eV where it comes nearest: it has 1 Se at 2.55 Å, 2 Cd at 2.76 Å and 1 Te at 3.03 Å, where Cd had 2 Se at 2.65 Å and 2 Te at 2.79 Å (of which 1 Te is now 3.67 Å away and 1 Se is now 3.86 Å away), and lies 1.8 Å off the site, and one Se atom has moved 1.3 Å away from the defect's site.", "These energies put the crystal 8 meV per atom above its competing phases of other formulas, which is within the functional's error, so it is taken as level with them, which narrows the chemical potentials' range or fixes them.", "At a charge of +1 the defect can capture an electron from the conduction-band bottom, which frees 1.02 eV. The atoms then move, by 13.6 amu^½ Å in mass-weighted distance, and give 0.55 eV to phonons, so the emission peaks at 0.46 eV. Of that relaxation, 0.08 eV is the correction for the cell's size, mostly for the ions' polarisation beyond it. The motion and its forces are only those within the cell. By the forces that set off that motion, the phonons' mean energy is 16 meV, and so the Huang–Rhys factor is 34. That makes the band 0.22 eV wide at half its height in the cold, and 0.40 eV at 300 K. The two states' parabolas cross 0.10 eV up, which is the classical barrier to capture without light. Any error in HSE06's gap passes into these energies. Stiff modes rule the phonons' mean energy, and far softer ones the atoms' motion, so that Huang–Rhys factor can't be trusted. In our tests in GaN, this method's emission peaks were 0.15 to 0.9 eV too low.", "That near the valence-band top, and at so high a charge, (+2/+1) may not lie in the gap at all, given the error of the correction for the cell's size.", "The level (+2/+1) lies inside r²SCAN's own valence band, and would leave the gap if it moved with that edge to HSE06's. The charge +1 is stable by only 0.12 eV, which is within this method's error, so it may not be stable at all. Only the nearest neighbours are listed, so longer bonds may be left out."]}, "run_times": {"this_property": ["Our DFT code, r²SCAN single point, 2 runs (8 atoms): 9 s (54 k-points) and 18 s (144 k-points) on 4 vCPUs (Intel Xeon 6975P-C).", "Our DFT code, r²SCAN single point with band energies, 3 runs (8 atoms): from 12 s (96 k-points, bands at 4 k-points) to 24 s (108 k-points, bands at 4 k-points) on 4 vCPUs, summing to 55 s.", "Our DFT code, HSE06 single point (8 atoms, 90 k-points): 1.7 min on 16 vCPUs (AMD EPYC).", "Our DFT code, r²SCAN DFPT Γ-point phonons, permittivity and Born charges with their ground state (8 atoms, 96 k-points, 350-point k-mesh for the density and further k-points of its own for the field's response): 2.7 min on 16 vCPUs (Intel Xeon).", "pydefect, finite-size charge corrections, 30 runs: 2 to 3 s each on 4 vCPUs, summing to 63 s.", "Its runs, timed or not, include those on the perfect crystal, and any on an element, but not those behind its hull of competing phases."]}}